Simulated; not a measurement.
{"formula": "C8H7N3O3", "space_group": "Cc", "property": "electric field gradients and quadrupole couplings", "method": {"name": "r²SCAN+rVV10", "program": "dft", "known_error": "In our tests on 74 crystals, 83 quadrupole couplings of various elements lay typically 10% from the measured ones, and within 25% four times in five, though small ones can be far off."}, "notes": ["The gradients are for atoms at rest. Vzz is the tensor's principal value of largest size. A coupling is the size of eQVzz/h, for the isotope's tabulated quadrupole moment Q (Stone, IAEA, INDC(NDS)-0833, 2021). A site's number counts its element's sites in the structure's order.", "Our tests had no ²H, and no ¹⁴N in a molecule. Where water or a CH₃, NH₃ or NH₄ group turns, a measured coupling is an average, and can be far smaller."], "caution": "The crystal's structure or ground state is in some doubt; see the notes after the results.", "values": {"sites": {"C1": {"Vzz_1e21_V_per_m2": 2.88, "asymmetry": 0.3}, "C2": {"Vzz_1e21_V_per_m2": 2.48, "asymmetry": 0.36}, "C3": {"Vzz_1e21_V_per_m2": -3.1, "asymmetry": 0.62}, "C4": {"Vzz_1e21_V_per_m2": 2.93, "asymmetry": 0.27}, "C5": {"Vzz_1e21_V_per_m2": 3.27, "asymmetry": 0.11}, "C6": {"Vzz_1e21_V_per_m2": -1.55, "asymmetry": 0.73}, "C7": {"Vzz_1e21_V_per_m2": -2.84, "asymmetry": 0.28}, "C8": {"Vzz_1e21_V_per_m2": 4.87, "asymmetry": 0.27}, "H1": {"Vzz_1e21_V_per_m2": 2.91, "asymmetry": 0.05, "isotope": "2H", "quadrupole_coupling_size_MHz": 0.201, "highest_NQR_line_MHz": 0.153}, "H2": {"Vzz_1e21_V_per_m2": 2.38, "asymmetry": 0.05, "isotope": "2H", "quadrupole_coupling_size_MHz": 0.164, "highest_NQR_line_MHz": 0.125}, "H3": {"Vzz_1e21_V_per_m2": 2.81, "asymmetry": 0.07, "isotope": "2H", "quadrupole_coupling_size_MHz": 0.195, "highest_NQR_line_MHz": 0.149}, "H4": {"Vzz_1e21_V_per_m2": 2.88, "asymmetry": 0.04, "isotope": "2H", "quadrupole_coupling_size_MHz": 0.199, "highest_NQR_line_MHz": 0.151}, "H5": {"Vzz_1e21_V_per_m2": 2.63, "asymmetry": 0.24, "isotope": "2H", "quadrupole_coupling_size_MHz": 0.182, "highest_NQR_line_MHz": 0.147}, "H6": {"Vzz_1e21_V_per_m2": 2.69, "asymmetry": 0.09, "isotope": "2H", "quadrupole_coupling_size_MHz": 0.186, "highest_NQR_line_MHz": 0.143}, "H7": {"Vzz_1e21_V_per_m2": 2.87, "asymmetry": 0.06, "isotope": "2H", "quadrupole_coupling_size_MHz": 0.199, "highest_NQR_line_MHz": 0.152}, "O1": {"Vzz_1e21_V_per_m2": -22.1, "asymmetry": 0.67, "isotope": "17O", "quadrupole_coupling_size_MHz": 13.7, "highest_NQR_line_MHz": 3.82}, "O2": {"Vzz_1e21_V_per_m2": -16.3, "asymmetry": 0.13, "isotope": "17O", "quadrupole_coupling_size_MHz": 10.1, "highest_NQR_line_MHz": 3.02}, "O3": {"Vzz_1e21_V_per_m2": -22.1, "asymmetry": 0.66, "isotope": "17O", "quadrupole_coupling_size_MHz": 13.7, "highest_NQR_line_MHz": 3.83}, "N1": {"Vzz_1e21_V_per_m2": -7.26, "asymmetry": 0.69, "Vzz_axis": "at 87° to the line to its nearest atom, an H", "isotope": "14N", "quadrupole_coupling_size_MHz": 3.59, "highest_NQR_line_MHz": 3.31}, "N2": {"Vzz_1e21_V_per_m2": -2.47, "asymmetry": 0.06, "Vzz_axis": "at 62° to its shortest bond (to O)", "isotope": "14N", "quadrupole_coupling_size_MHz": 1.22, "highest_NQR_line_MHz": 0.933}, "N3": {"Vzz_1e21_V_per_m2": -12.3, "asymmetry": 0.13, "Vzz_axis": "at 47° to its shortest bond (to C)", "isotope": "14N", "quadrupole_coupling_size_MHz": 6.1, "highest_NQR_line_MHz": 4.78}}}, "structure": {"cell": {"a": 7.368, "b": 19.286, "c": 5.991, "beta": 107.35}, "sites": [["C", "4a", 0, 0.056, 0], ["C", "4a", 0.0535, 0.1218, 0.6772], ["C", "4a", 0.1192, 0.0879, 0.8899], ["C", "4a", 0.2338, 0.4082, 0.1762], ["C", "4a", 0.3057, 0.4418, 0.3888], ["C", "4a", 0.3123, 0.274, 0.5698], ["C", "4a", 0.3574, 0.376, 0.0708], ["C", "4a", 0.4446, 0.2399, 0.4738], ["H", "4a", 0.0585, 0.0314, 0.168], ["H", "4a", 0.0956, 0.2497, 0.069], ["H", "4a", 0.0819, 0.4069, 0.0904], ["H", "4a", 0.151, 0.1453, 0.5961], ["H", "4a", 0.1331, 0.3366, 0.797], ["H", "4a", 0.1592, 0.2695, 0.4899], ["H", "4a", 0.2082, 0.4655, 0.47], ["O", "4a", 0.3856, 0.0481, 0.1745], ["O", "4a", 0.4001, 0.2016, 0.3006], ["O", "4a", 0.4265, 0.1188, 0.9134], ["N", "4a", 0.2794, 0.3416, 0.8602], ["N", "4a", 0.3246, 0.0847, 0.0004], ["N", "4a", 0.39, 0.3093, 0.76]], "relaxed_in": "r²SCAN+rVV10", "starting_structure": "a measured one from the Crystallography Open Database"}, "ground_state": {"method": "r²SCAN+rVV10", "program": "dft", "energy_above_hull_meV_per_atom": 434, "magnetic_order": "none"}, "notes_on_the_results": {"notes": ["By Löwdin's projections, N1's p orbital along the axis of Vzz holds 1.52 electrons, and the two across it 1.18 each on average; N2's p orbital along the axis of Vzz holds 1.13 electrons, and the two across it 1.05 each on average; N3's p orbital along the axis of Vzz holds 1.60 electrons, and the two across it 1.05 each on average. These counts move charge from anions to cations, so they compare only between sites with like neighbours, and to about 0.03 electron. In our tests such counts followed large changes of a gradient, but not always those of about 10%.", "The remaining notes are on the crystal's structure and ground state.", "In our tests on crystals of molecules, so narrow a gap in r²SCAN+rVV10 was typically 25 to 40% narrower than HSE06's, which may itself be too narrow."]}, "run_times": {"this_property": ["r²SCAN+rVV10 single point with electric field gradients (42 atoms, 108 k-points): 26 s on 16 vCPUs (AMD EPYC).", "r²SCAN+rVV10 single point (42 atoms, 108 k-points): 31 s on 16 vCPUs (AMD EPYC).", "Together these used 15 vCPU-minutes."]}}